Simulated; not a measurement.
{"series": "The resistance of grain boundaries in HfN (rock salt): the misorientation of the (113) twin, on other planes through [1-10]", "what_changes": "the plane's inclination to (113). A member keeps its usual name, which may be another description of the same boundary.", "about": "These values are gathered from the members' own records, and the series may have further members that aren't given here. A pair of members is compared in the methods that have both. The methods disagree on it if two put it in opposite orders, each by more than any stated margin, and it's otherwise too close to tell if one is within that margin. Signs are counted likewise. A percentage is null where the mean size is within the margin. Agreement between methods doesn't show that they're right.", "quantities": [{"quantity": "the specific resistance at 300 K, in fΩ m²", "methods_and_checks": ["Landauer transmission from plane-wave DFT, in r²SCAN, PBEsol, LAK (the meta-GGA of Lebeda, Aschebrock and Kümmel) and PBEsol+SOC (with spin–orbit coupling), across one flat, ordered boundary that r²SCAN relaxed from potentials' proposals. The resistance leaves out the perfect crystals' ballistic one. We found no usable measurement of the resistance of a boundary or fault in such a compound. On elemental metals' clean boundaries this method missed its lab check, as in earlier studies, since real polycrystals resisted up to several times as much."], "members": [{"member": "Σ11 (113)[1-10] symmetric tilt boundary, at 0.0°", "note": "In the transmission's longer slab r²SCAN leaves a force of 0.27 eV/Å on a relaxed atom.", "r²SCAN": 5.1, "PBEsol": 4.48, "LAK": 5.44, "PBEsol+SOC": 4.52}, {"member": "Σ11 (332)[1-10] symmetric tilt boundary, at 90.0°", "note": "The bicrystal in which it was searched was distorted even in its grains' middles, so thicker grains may have another form. In the transmission's longer slab r²SCAN leaves a force of 0.18 eV/Å on a relaxed atom.", "r²SCAN": 1.87, "PBEsol": 1.71, "LAK": 1.97, "PBEsol+SOC": 1.73}], "agreement": {"margin": 0.02, "all methods": {"on_each_member's_sign": {"agree": 2, "disagree": 0}, "on_each_pair's_order": {"agree": 1, "disagree": 0}}, "PBEsol against r²SCAN": {"on_each_member's_sign": {"agree": 2, "disagree": 0}, "on_each_pair's_order": {"agree": 1, "disagree": 0}, "mean_difference": -0.39, "mean_absolute_difference_as_percent_of_the_mean_size": 11.2, "mean_absolute_difference_in_changes_between_members_as_percent_of_their_mean_size": 14.2}, "LAK against r²SCAN": {"on_each_member's_sign": {"agree": 2, "disagree": 0}, "on_each_pair's_order": {"agree": 1, "disagree": 0}, "mean_difference": 0.22, "mean_absolute_difference_as_percent_of_the_mean_size": 6.3, "mean_absolute_difference_in_changes_between_members_as_percent_of_their_mean_size": 7.4}, "PBEsol+SOC against r²SCAN": {"on_each_member's_sign": {"agree": 2, "disagree": 0}, "on_each_pair's_order": {"agree": 1, "disagree": 0}, "mean_difference": -0.36, "mean_absolute_difference_as_percent_of_the_mean_size": 10.3, "mean_absolute_difference_in_changes_between_members_as_percent_of_their_mean_size": 13.6}}}]}